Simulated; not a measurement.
{"formula": "Cs3NaPt2(CN)8·3H2O", "space_group": "C2/c", "property": "surface energy and band edges", "of": {"face": "(1 1 -1)", "terminations": ["H, with N2H at 0.27 Å beneath it as cut", "N, with N at 0.26 Å and C at 0.47 Å beneath it as cut"]}, "method": {"name": "r²SCAN+rVV10 on a slab, with HSE06 for the band edges that are marked so", "program": "dft", "known_error": "In our tests on ten faces, ionisation energies were on average 0.4 eV off in HSE06 and 0.8 in r²SCAN, and up to 1.1 and 1.7 too low (MgO), and seven faces' affinities 0.3 and 0.4 eV off on average, and up to 0.9 and 1.2; the surface energy is untested."}, "notes": ["The slab's two sides differ, so its energy and stress are their means, and any pair of numbers is in the order of the terminations.", "The slab is bare and stoichiometric. A learned potential (PET-OMat) chose its cut and starting positions, from which r²SCAN+rVV10 relaxed it, with its middle held. A reconstruction may have been missed.", "The remaining notes are on the crystal's structure and ground state.", "In our tests on compounds of Rh, Ir, Pd, Pt or Au with oxygen or a halogen, the gap in r²SCAN+rVV10 was typically 30 to 50% narrower than HSE06's, which may itself be too wide.", "With spin–orbit coupling a gap in r²SCAN+rVV10 is usually too narrow, so it needn't be nearer the real one than the gap without."], "caution": "Some of these results are doubtful; see the notes after them.", "structure": {"cell": {"a": 17.391, "b": 6.99, "c": 18.188, "beta": 118.66}, "sites": [["Cs", "4e", 0, 0.6728, 0.25], ["Cs", "8f", 0.1118, 0.2657, 0.4826], ["Na", "4c", 0.25, 0.25, 0], ["Pt", "8f", 0.2348, 0.0181, 0.7427], ["C", "8f", 0.1096, 0.0297, 0.6574], ["C", "8f", 0.1414, 0.4786, 0.1696], ["C", "8f", 0.1973, 0.0171, 0.8295], ["C", "8f", 0.2264, 0.4858, 0.3431], ["O", "4e", 0, 0.2459, 0.25], ["O", "8f", 0.1157, 0.261, 0.9983], ["N", "8f", 0.0354, 0.0484, 0.6107], ["N", "8f", 0.069, 0.4729, 0.1164], ["N", "8f", 0.1734, 0.017, 0.8794], ["N", "8f", 0.2019, 0.4913, 0.3924], ["H", "8f", 0.0504, 0.1628, 0.2697], ["H", "8f", 0.0634, 0.191, 0.959], ["H", "8f", 0.103, 0.3016, 0.0423]], "relaxed_in": "r²SCAN+rVV10", "starting_structure": "a measured one from the Crystallography Open Database", "slab": {"atoms": 186, "thickness_A": 19.1, "surface_cell": {"a": 9.37, "b": 16.34, "gamma": 94.7}}}, "values": {"mean_surface_energy_J_per_m2": 0.22, "ionisation_energy_eV": [6.26, 5.76], "electron_affinity_eV": [3.93, 3.43], "ionisation_energy_hse06_eV": [6.79, 6.28], "electron_affinity_hse06_eV": [3.61, 3.11], "mean_tensile_surface_stress_averaged_over_directions_N_per_m": 0.0, "outer_atoms_move_out_from_slab_middle_A": [{"H": -0.56}, {"N": -0.21}]}, "ground_state": {"method": "r²SCAN+rVV10", "program": "dft", "energy_above_hull_meV_per_atom": 98, "magnetic_order": "none"}, "notes_on_the_results": {"notes": ["Relaxing moves H atoms by up to 1.6 Å, so the values are of a face that has rearranged, and may no longer end as it was cut.", "Hydrogen atoms well under the face turn as it relaxes, so a thicker slab may have a lower surface energy, and a thinner slab gives 0.22 J/m².", "The cut breaks 7.9 Cs–N (3.13 to 3.79 Å), 2.0 Cs–O (2.98 to 3.32 Å), 1.3 Cs–C (3.54 to 3.60 Å) and 1.3 Na–N (2.50 to 2.54 Å) bonds per nm², besides 1.3 Cs–O (3.69 Å) and 0.7 Cs–C (3.65 Å) contacts and 1.3 H···N (1.86 to 2.09 Å) hydrogen bonds, for the two new faces together.", "The values leave out spin–orbit coupling, which takes the crystal's gap from 2.33 to 2.17 eV, and can move both band edges.", "Another cut of this face gives 0.29 J/m².", "The remaining notes are on the crystal's structure and ground state.", "Its volume ends 5% smaller than in the measured structure from which it began.", "The ground state's band edges weren't searched for again with spin–orbit coupling, so its gap with that may be too wide."]}, "run_times": {"this_property": ["The learned potential PET-OMat, first guess at the structure, which DFT may not use (62 atoms): 21 s on 4 vCPUs (AMD EPYC).", "The learned potential PET-OMat, screening and relaxations of candidate slabs, 6 runs: from 10 s (at most 128 atoms) to 29 min (at most 128 atoms, 10 faces) on 16 vCPUs, summing to 69 min.", "r²SCAN+rVV10 single point, 22 runs: from 13 s (62 atoms, 24 k-points) to 4.2 min (310 atoms, 4 k-points, cell with vacuum) on 16 vCPUs, summing to 39 min.", "r²SCAN+rVV10 relaxation in a fixed cell, 10 runs (cell with vacuum): from 49 s (124 atoms, 3 k-points, 9 steps) to 2.5 min (186 atoms, 2 k-points, 7 steps) on 16 vCPUs, summing to 15 min.", "r²SCAN+rVV10 single point with band energies, 5 runs: from 8 s (62 atoms, 15 k-points, bands at 1 k-point) to 12 min (310 atoms, 4 k-points, bands at 10 k-points, cell with vacuum) on 16 vCPUs, summing to 27 min.", "HSE06 single point with band energies (62 atoms, 9 k-points, bands at 1 k-point): 28 s on 32 vCPUs (Intel Xeon).", "HSE06 single point, 4 runs (cell with vacuum): from 2.1 min (124 atoms, 2 k-points) to 2.4 min (186 atoms, 1 k-point) on 16 vCPUs (AMD EPYC), summing to 9.1 min.", "Together these used 43 vCPU-hours.", "These runs were for 8 cuts of its faces together."]}}